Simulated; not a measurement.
{"formula": "MgVSi2O6", "space_group": "C2/c", "property": "electric field gradients and quadrupole couplings", "method": {"name": "r²SCAN+U (U = 1 eV on V)", "program": "dft", "known_error": "In our tests on 74 crystals, none a known magnet or with a U, 83 quadrupole couplings lay typically 10% from the measured ones, but small ones can be far off, and in four salts with nearly degenerate d orbitals Fe's Mössbauer splittings were mostly 1.6 to 3 times too large."}, "notes": ["The gradients are for atoms at rest. Vzz is the tensor's principal value of largest size. A coupling is the size of eQVzz/h, for the isotope's tabulated quadrupole moment Q (Stone, IAEA, INDC(NDS)-0833, 2021). A site's number counts its element's sites in the structure's order.", "The gradients are those of the magnetic state, whose order, uneven filling of the orbitals or slight distortion can give a site a gradient or an asymmetry that the structure's symmetry forbids. Where it makes a site's atoms differ, the largest is given. An NQR line leaves out the hyperfine field of that order, which would split it.", "The remaining notes are on the crystal's structure and ground state.", "In our tests on oxides, the gap in r²SCAN with a U missed measured ones by 0.5 eV on average, and was about as often too wide as too narrow.", "r²SCAN+U can choose the wrong magnetic order, or give one to a crystal that really has none."], "structure": {"cell": {"a": 10.124, "b": 8.864, "c": 5.326, "beta": 111.87}, "sites": [["Mg", "4e", 0, 0.237, 0.25], ["V", "4e", 0, 0.5902, 0.25], ["Si", "8f", 0.2056, 0.0898, 0.697], ["O", "8f", 0.1184, 0.2431, 0.6509], ["O", "8f", 0.1226, 0.4018, 0.1743], ["O", "8f", 0.1524, 0.0297, 0.3779]], "relaxed_in": "r²SCAN+U (U = 1 eV on V)", "starting_structure": "a calculated one from the Alexandria database"}, "values": {"sites": {"Mg": {"Vzz_1e21_V_per_m2": -2.5, "asymmetry": 0.08, "isotope": "25Mg", "quadrupole_coupling_size_MHz": 12.1, "highest_NQR_line_MHz": 3.61}, "V": {"Vzz_1e21_V_per_m2": 0.73, "asymmetry": 0.07, "Vzz_axis": "at 53° to its shortest bond (to O)", "isotope": "51V", "quadrupole_coupling_size_MHz": 0.924, "highest_NQR_line_MHz": 0.198}, "Si": {"Vzz_1e21_V_per_m2": -3.84, "asymmetry": 0.44}, "O1": {"Vzz_1e21_V_per_m2": 5.4, "asymmetry": 0.51, "isotope": "17O", "quadrupole_coupling_size_MHz": 3.34, "highest_NQR_line_MHz": 0.958}, "O2": {"Vzz_1e21_V_per_m2": 4.81, "asymmetry": 0.33, "isotope": "17O", "quadrupole_coupling_size_MHz": 2.98, "highest_NQR_line_MHz": 0.874}, "O3": {"Vzz_1e21_V_per_m2": 8.13, "asymmetry": 0.68, "isotope": "17O", "quadrupole_coupling_size_MHz": 5.03, "highest_NQR_line_MHz": 1.4}}}, "ground_state": {"method": "r²SCAN+U", "program": "dft", "energy_above_hull_meV_per_atom": 21, "magnetic_order": "antiferromagnetic"}, "notes_on_the_results": {"notes": ["By Löwdin's projections, V's d orbitals hold 3.58 electrons, and dxy + dx²−y² − (dxz + dyz)/2 − dz² is −0.03, with z along the axis of Vzz. These counts move charge from anions to cations, so they compare only between sites with like neighbours, and to about 0.03 electron. A positive imbalance makes Vzz more positive, but uneven p orbitals, which aren't counted, often outweigh it."]}, "run_times": {"this_property": ["r²SCAN+U single point with electric field gradients (20 atoms, 175 k-points, spin-polarised): 30 s on 16 vCPUs (AMD EPYC).", "r²SCAN+U single point (20 atoms, 175 k-points, spin-polarised): 49 s on 16 vCPUs (AMD EPYC).", "Together these used 21 vCPU-minutes."]}}